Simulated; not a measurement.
{"formula": "CaCuF6", "space_group": "C2/m", "property": "refractive index and optical absorption", "method": {"name": "r²SCAN by independent particles, moved to HSE06's gap, without excitons, local fields, phonons or spin–orbit coupling", "program": "dft", "known_error": "We have no test on magnets, and in our tests on 54 other crystals with direct gaps over 1.2 eV, it missed the refractive index measured below the gap by 3% on average."}, "notes": ["HSE06 can hold up moments and open a false gap in a compound of more than divalent copper that is really a metal.", "The onsets share the error of HSE06's gap. In our tests on 44 magnetic insulators of 3d metals, HSE06 missed the measured gap, mostly an edge of absorption, by 0.7 eV on average, and was usually too wide.", "The remaining notes are on the crystal's structure and ground state.", "r²SCAN can choose the wrong magnetic order, or give one to a crystal that really has none."], "caution": "Some of these results are doubtful; see the notes after them.", "values": {"refractive_index_at_long_wavelengths": 2.02, "electronic_permittivity": 4.06, "refractive_index_at_589_nm": 2.32, "refractive_index_at_589_nm_by_polarisation": {"along b": 2.16, "at 22° from a": 2.18, "at 44° from c": 2.58}, "birefringence_at_long_wavelengths": 0.289, "birefringence_at_589_nm": 0.426, "abbe_number": null, "onset_of_direct_absorption_at_1_per_μm_eV": 2.0, "onset_above_band_gap_eV": 0.13, "onset_of_direct_absorption_at_10_per_μm_eV": 2.58, "direct_absorption_at_589_nm_per_μm": 3.4, "efficiency_of_an_ideal_solar_cell_0.5_μm_thick_by_direct_absorption_percent": 17.5}, "structure": {"cell": {"a": 6.309, "b": 6.184, "c": 5.262, "beta": 111.89}, "sites": [["Ca", "2a", 0, 0, 0], ["Cu", "2d", 0, 0.5, 0.5], ["F", "4i", 0.2214, 0, 0.493], ["F", "8j", 0.1004, 0.3005, 0.7841]], "relaxed_in": "r²SCAN", "starting_structure": "a calculated one from the Alexandria database"}, "ground_state": {"method": "r²SCAN", "program": "dft", "energy_above_hull_meV_per_atom": 62, "magnetic_order": "antiferromagnetic"}, "notes_on_the_results": {"notes": ["Every transition is moved up by 1.42 eV, which makes the least direct gap 1.99 eV, as in HSE06. The band gap in HSE06 is 1.87 eV, and without phonons nothing is absorbed between the two.", "The transition across r²SCAN's least direct gap is forbidden or nearly so: its Kane energy 2|p|²/m is under 0.01 eV. No transition at that point up to 3.0 eV higher has a mean Kane energy of 1 eV.", "Some polarisation reaches 1 per μm at 1.99 eV, and at 2.51 eV all of them do, a spread of 0.52 eV. The first polarisation lies at 35° from c and the last nearly perpendicular to the bc plane, 50° apart. In between, the strongest absorption falls back to 0.01 per μm, at 2.39 eV.", "Up to 9 eV, the mean ε₂, smoothed by 0.1 eV, has 5 peaks, of which the lowest in energy and the most prominent are 0.60 at 2.2 eV, 6.3 at 3.0 eV, 4.9 at 3.8 eV and 4.4 at 5.9 eV.", "Light of 589 nm lies above the direct gap, so the index there is the real part of a complex one, which we haven't tested and which can change fast with the wavelength. The mean index rises by 0.6596 from 656 to 486 nm, for an Abbe number of 2.0, which doesn't count, since the crystal absorbs at or near those wavelengths.", "Sunlight (AM1.5G) offers 17.6 mA/cm² above the band gap of 1.87 eV, of which a film 500 nm thick on a mirror, with no reflection at its front, absorbs 12.2 by direct transitions. With only the radiative loss of a perfect absorber with that gap, a film's efficiency would be 17.5%. That is as uncertain as the absorption near the edge.", "The shift exceeds the gap that it corrects, so the strength of the absorption near the edge is uncertain. Where that absorption is strong, the index is uncertain too, even at long wavelengths. In a magnet one shift for all transitions is crude, and those within an ion's own shell, which colour many such crystals, are missing.", "The remaining notes are on the crystal's structure and ground state.", "Without a U, the gap in r²SCAN of a compound with moments on an open d shell can be several times too narrow."]}, "run_times": {"this_property": ["HSE06 single point with band energies (16 atoms, 40 k-points, bands at 6 k-points, spin-polarised): 27 s on 16 vCPUs (AMD EPYC).", "r²SCAN single point with independent-particle optics (16 atoms, 210 k-points, 105-point k-mesh for the optics, 125 bands, k·p interpolation between the k-points, spin-polarised): 32 s on 16 vCPUs (AMD EPYC).", "r²SCAN single point with independent-particle optics (16 atoms, 210 k-points, 1 k-point for the optics, 31 empty bands, spin-polarised): 24 s on 16 vCPUs (AMD EPYC).", "Together these used 22 vCPU-minutes."]}}